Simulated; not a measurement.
{"material": "amorphous Mg₂Ta₂O₇ on 4H-SiC", "family": "amorphous insulators on GaN and silicon carbide", "design": {"channel": "4H-SiC", "host": "Ta", "guest": "Mg", "share": 0.5, "nitrogen": 0}, "what": "one periodic stack of partly crystallised Mg₂Ta₂O₇ and 4H-SiC(0001), with two interfaces", "formula": "Mg18Ta18C120H24O75Si120", "method": "Quenched from the melt with the learned potential PET-MAD, and partly relaxed in r²SCAN with the channel's inner planes held. The barriers use this stack's line-up, HSE06 edges for the channel, and dielectric-dependent PBE0 edges for the vibrating glass. The channel is two mirrored halves, whose backs are capped with hydrogen and face each other across a gap.", "check_against_measurements": {"summary": "Barriers for holes were compared with 18 photoemission values from three groups, mostly of simple oxides on GaN. A change of insulator within one group's values was 0.63 eV off, against 1.03 eV for predicting no change, but among the metal oxides alone it was hardly better than predicting no change. Barriers for electrons failed the same check (1.6 eV off, no better than no change), and oxynitrides, the interface's own dipole and the other properties are unchecked.", "properties": {"barrier for holes": {"bar": "missed, with an error in a change of 0.63 eV, where 0.5 was allowed and predicting no change gives 1.03", "least_change_taken_as_resolved": "0.65 eV"}}, "failed": {"barrier for electrons": "an error in a change of 1.63 eV, against a bar of 0.50 and 1.60 for predicting no change"}}, "known_limit": "Against 12 measured cases on GaN and SiC, ten of this method's conduction edges were within about 0.8 eV, as often high as low. MgO's was about 3 eV too low, and that of an oxide of Al and Ti 1.5 eV too high. So a change in the barrier for electrons between insulators was no better than predicting none.", "caveats": ["By our own rule, a cell is partly crystallised if its cations' strongest Bragg peak is over half a perfect crystal's. Glassy ones have 0.15 to 0.4 of it, and some lie between.", "The hybrid's gaps of these glasses can miss those of real films by about 2 eV either way. Silica's is 9.9 eV against a measured 8.9 (Afanas'ev and Stesmans, 2000), and MgO's barriers on GaN are 2.3 eV for holes and 0.1 for electrons, against a measured 1.2 and 2.8 (Supardan and colleagues, 2019)."], "quench_ps": 13.8, "partly_crystallised": true, "strongest_bragg_peak_of_the_cations": 0.5, "barriers_ev": {"electrons": 0.164, "holes": 2.993}, "r2scan_gap_at_one_k_point_ev": 2.245, "largest_force_left_ev_angstrom": 0.095, "structure_from_learned_potential": {"lattice_angstrom": [[9.228, 5.328, 0.0], [-9.228, 5.328, 0.0], [0.0, 0.0, 45.011]], "sites_fractional": [["Si", 0.0064, 0.502, 0.6086], ["Si", 0.1681, 0.8367, 0.6084], ["Si", 0.001, 0.0008, 0.6081], ["Si", 0.1711, 0.3356, 0.61], ["Si", 0.3414, 0.6718, 0.6094], ["Si", 0.3345, 0.1663, 0.6085], ["Si", 0.501, 0.5019, 0.6114], ["Si", 0.6723, 0.8413, 0.61], ["Si", 0.4997, 0.0016, 0.6091], ["Si", 0.6699, 0.3372, 0.61], ["Si", 0.8367, 0.6701, 0.6074], ["Si", 0.8401, 0.1712, 0.6076], ["C", 0.1718, 0.671, 0.5955], ["C", 0.3345, 0.0008, 0.5944], ["C", 0.1683, 0.1671, 0.5955], ["C", 0.3372, 0.5033, 0.5952], ["C", 0.5055, 0.8383, 0.5953], ["C", 0.5021, 0.3348, 0.5956], ["C", 0.6685, 0.6708, 0.5964], ["C", 0.8366, 0.0026, 0.5943], ["C", 0.6688, 0.1692, 0.5961], ["C", 0.8368, 0.5019, 0.5952], ["C", 0.0025, 0.8357, 0.5941], ["C", 0.0046, 0.3364, 0.5942], ["Si", 0.1676, 0.6673, 0.5532], ["Si", 0.3335, 1.0, 0.5527], ["Si", 0.167, 0.167, 0.5532], ["Si", 0.334, 0.5004, 0.5535], ["Si", 0.501, 0.8339, 0.5532], ["Si", 0.5002, 0.3338, 0.5535], ["Si", 0.6662, 0.6673, 0.5536], ["Si", 0.8337, 0.0001, 0.5527], ["Si", 0.6667, 0.1672, 0.5534], ["Si", 0.8336, 0.4998, 0.553], ["Si", 0.0005, 0.8338, 0.5525], ["Si", 0.0011, 0.334, 0.5528], ["C", 0.1667, 0.5, 0.539], ["C", 0.3333, 0.8333, 0.539], ["C", 0.1667, 1.0, 0.539], ["C", 0.3333, 0.3333, 0.539], ["C", 0.5, 0.6667, 0.539], ["C", 0.5, 0.1667, 0.539], ["C", 0.6667, 0.5, 0.539], ["C", 0.8333, 0.8333, 0.539], ["C", 0.6667, 1.0, 0.539], ["C", 0.8333, 0.3333, 0.539], ["C", 0.0, 0.6667, 0.539], ["C", 0.0, 0.1667, 0.539], ["Si", 0.1667, 0.5, 0.497], ["Si", 0.3333, 0.8333, 0.497], ["Si", 0.1667, 1.0, 0.497], ["Si", 0.3333, 0.3333, 0.497], ["Si", 0.5, 0.6667, 0.497], ["Si", 0.5, 0.1667, 0.497], ["Si", 0.6667, 0.5, 0.497], ["Si", 0.8333, 0.8333, 0.497], ["Si", 0.6667, 1.0, 0.497], ["Si", 0.8333, 0.3333, 0.497], ["Si", 0.0, 0.6667, 0.497], ["Si", 0.0, 0.1667, 0.497], ["C", 0.1667, 0.6667, 0.4829], ["C", 0.3333, 0.0, 0.4829], ["C", 0.1667, 0.1667, 0.4829], ["C", 0.3333, 0.5, 0.4829], ["C", 0.5, 0.8333, 0.4829], ["C", 0.5, 0.3333, 0.4829], ["C", 0.6667, 0.6667, 0.4829], ["C", 0.8333, 0.0, 0.4829], ["C", 0.6667, 0.1667, 0.4829], ["C", 0.8333, 0.5, 0.4829], ["C", 0.0, 0.8333, 0.4829], ["C", 0.0, 0.3333, 0.4829], ["Si", 0.1667, 0.6667, 0.441], ["Si", 0.3333, 0.0, 0.441], ["Si", 0.1667, 0.1667, 0.441], ["Si", 0.3333, 0.5, 0.441], ["Si", 0.5, 0.8333, 0.441], ["Si", 0.5, 0.3333, 0.441], ["Si", 0.6667, 0.6667, 0.441], ["Si", 0.8333, 0.0, 0.441], ["Si", 0.6667, 0.1667, 0.441], ["Si", 0.8333, 0.5, 0.441], ["Si", 0.0, 0.8333, 0.441], ["Si", 0.0, 0.3333, 0.441], ["C", 1.0, 0.5, 0.4272], ["C", 0.1667, 0.8333, 0.4272], ["C", 0.0, 0.0, 0.4272], ["C", 0.1667, 0.3333, 0.4272], ["C", 0.3333, 0.6667, 0.4272], ["C", 0.3333, 0.1667, 0.4272], ["C", 0.5, 0.5, 0.4272], ["C", 0.6667, 0.8333, 0.4272], ["C", 0.5, 1.0, 0.4272], ["C", 0.6667, 0.3333, 0.4272], ["C", 0.8333, 0.6667, 0.4272], ["C", 0.8333, 0.1667, 0.4272], ["Si", 1.0, 0.5, 0.3851], ["Si", 0.1667, 0.8333, 0.3851], ["Si", 0.0, 0.0, 0.3851], ["Si", 0.1667, 0.3333, 0.3851], ["Si", 0.3333, 0.6667, 0.3851], ["Si", 0.3333, 0.1667, 0.3851], ["Si", 0.5, 0.5, 0.3851], ["Si", 0.6667, 0.8333, 0.3851], ["Si", 0.5, 1.0, 0.3851], ["Si", 0.6667, 0.3333, 0.3851], ["Si", 0.8333, 0.6667, 0.3851], ["Si", 0.8333, 0.1667, 0.3851], ["C", 0.1667, 0.6667, 0.3711], ["C", 0.3333, 0.0, 0.3711], ["C", 0.1667, 0.1667, 0.3711], ["C", 0.3333, 0.5, 0.3711], ["C", 0.5, 0.8333, 0.3711], ["C", 0.5, 0.3333, 0.3711], ["C", 0.6667, 0.6667, 0.3711], ["C", 0.8333, 0.0, 0.3711], ["C", 0.6667, 0.1667, 0.3711], ["C", 0.8333, 0.5, 0.3711], ["C", 0.0, 0.8333, 0.3711], ["C", 0.0, 0.3333, 0.3711], ["H", 0.1667, 0.6667, 0.3473], ["H", 0.3333, 0.0, 0.3473], ["H", 0.1667, 0.1667, 0.3473], ["H", 0.3333, 0.5, 0.3473], ["H", 0.5, 0.8333, 0.3473], ["H", 0.5, 0.3333, 0.3473], ["H", 0.6667, 0.6667, 0.3473], ["H", 0.8333, 0.0, 0.3473], ["H", 0.6667, 0.1667, 0.3473], ["H", 0.8333, 0.5, 0.3473], ["H", 0.0, 0.8333, 0.3473], ["H", 0.0, 0.3333, 0.3473], ["Si", 0.998, 0.5012, 0.002], ["Si", 0.159, 0.8348, 0.9982], ["Si", 0.9977, 0.0022, 0.9995], ["Si", 0.163, 0.3334, 0.0007], ["Si", 0.3304, 0.6689, 0.001], ["Si", 0.3299, 0.1681, 0.9983], ["Si", 0.4996, 0.4998, 0.0007], ["Si", 0.6595, 0.8313, 0.0001], ["Si", 0.4977, 0.9986, 0.0001], ["Si", 0.6705, 0.3352, 0.9984], ["Si", 0.8309, 0.6713, 0.9992], ["Si", 0.8303, 0.1699, 0.0011], ["C", 0.1645, 0.6699, 0.0138], ["C", 0.3297, 0.0002, 0.0123], ["C", 0.1651, 0.1679, 0.0141], ["C", 0.3322, 0.5015, 0.0139], ["C", 0.4963, 0.8331, 0.0149], ["C", 0.5008, 0.3327, 0.0129], ["C", 0.6639, 0.6674, 0.0143], ["C", 0.8286, 0.0, 0.013], ["C", 0.6629, 0.1671, 0.0141], ["C", 0.8316, 0.5029, 0.0137], ["C", 0.9968, 0.8354, 0.0141], ["C", 0.998, 0.3345, 0.0151], ["Si", 0.1664, 0.6677, 0.0559], ["Si", 0.3323, 0.0, 0.0551], ["Si", 0.1666, 0.1666, 0.0557], ["Si", 0.3333, 0.5003, 0.0559], ["Si", 0.4995, 0.8332, 0.0563], ["Si", 0.5003, 0.3328, 0.0553], ["Si", 0.6665, 0.6669, 0.056], ["Si", 0.8325, 0.9997, 0.0555], ["Si", 0.6657, 0.1669, 0.0559], ["Si", 0.8326, 0.5005, 0.0558], ["Si", 0.9997, 0.8337, 0.0557], ["Si", 0.9998, 0.3333, 0.0565], ["C", 0.1667, 0.5, 0.0698], ["C", 0.3333, 0.8333, 0.0698], ["C", 0.1667, 1.0, 0.0698], ["C", 0.3333, 0.3333, 0.0698], ["C", 0.5, 0.6667, 0.0698], ["C", 0.5, 0.1667, 0.0698], ["C", 0.6667, 0.5, 0.0698], ["C", 0.8333, 0.8333, 0.0698], ["C", 0.6667, 1.0, 0.0698], ["C", 0.8333, 0.3333, 0.0698], ["C", 0.0, 0.6667, 0.0698], ["C", 0.0, 0.1667, 0.0698], ["Si", 0.1667, 0.5, 0.1119], ["Si", 0.3333, 0.8333, 0.1119], ["Si", 0.1667, 1.0, 0.1119], ["Si", 0.3333, 0.3333, 0.1119], ["Si", 0.5, 0.6667, 0.1119], ["Si", 0.5, 0.1667, 0.1119], ["Si", 0.6667, 0.5, 0.1119], ["Si", 0.8333, 0.8333, 0.1119], ["Si", 0.6667, 1.0, 0.1119], ["Si", 0.8333, 0.3333, 0.1119], ["Si", 0.0, 0.6667, 0.1119], ["Si", 0.0, 0.1667, 0.1119], ["C", 0.1667, 0.6667, 0.1259], ["C", 0.3333, 0.0, 0.1259], ["C", 0.1667, 0.1667, 0.1259], ["C", 0.3333, 0.5, 0.1259], ["C", 0.5, 0.8333, 0.1259], ["C", 0.5, 0.3333, 0.1259], ["C", 0.6667, 0.6667, 0.1259], ["C", 0.8333, 0.0, 0.1259], ["C", 0.6667, 0.1667, 0.1259], ["C", 0.8333, 0.5, 0.1259], ["C", 0.0, 0.8333, 0.1259], ["C", 0.0, 0.3333, 0.1259], ["Si", 0.1667, 0.6667, 0.1678], ["Si", 0.3333, 0.0, 0.1678], ["Si", 0.1667, 0.1667, 0.1678], ["Si", 0.3333, 0.5, 0.1678], ["Si", 0.5, 0.8333, 0.1678], ["Si", 0.5, 0.3333, 0.1678], ["Si", 0.6667, 0.6667, 0.1678], ["Si", 0.8333, 0.0, 0.1678], ["Si", 0.6667, 0.1667, 0.1678], ["Si", 0.8333, 0.5, 0.1678], ["Si", 0.0, 0.8333, 0.1678], ["Si", 0.0, 0.3333, 0.1678], ["C", 1.0, 0.5, 0.1817], ["C", 0.1667, 0.8333, 0.1817], ["C", 0.0, 0.0, 0.1817], ["C", 0.1667, 0.3333, 0.1817], ["C", 0.3333, 0.6667, 0.1817], ["C", 0.3333, 0.1667, 0.1817], ["C", 0.5, 0.5, 0.1817], ["C", 0.6667, 0.8333, 0.1817], ["C", 0.5, 1.0, 0.1817], ["C", 0.6667, 0.3333, 0.1817], ["C", 0.8333, 0.6667, 0.1817], ["C", 0.8333, 0.1667, 0.1817], ["Si", 1.0, 0.5, 0.2238], ["Si", 0.1667, 0.8333, 0.2238], ["Si", 0.0, 0.0, 0.2238], ["Si", 0.1667, 0.3333, 0.2238], ["Si", 0.3333, 0.6667, 0.2238], ["Si", 0.3333, 0.1667, 0.2238], ["Si", 0.5, 0.5, 0.2238], ["Si", 0.6667, 0.8333, 0.2238], ["Si", 0.5, 1.0, 0.2238], ["Si", 0.6667, 0.3333, 0.2238], ["Si", 0.8333, 0.6667, 0.2238], ["Si", 0.8333, 0.1667, 0.2238], ["C", 0.1667, 0.6667, 0.2378], ["C", 0.3333, 0.0, 0.2378], ["C", 0.1667, 0.1667, 0.2378], ["C", 0.3333, 0.5, 0.2378], ["C", 0.5, 0.8333, 0.2378], ["C", 0.5, 0.3333, 0.2378], ["C", 0.6667, 0.6667, 0.2378], ["C", 0.8333, 0.0, 0.2378], ["C", 0.6667, 0.1667, 0.2378], ["C", 0.8333, 0.5, 0.2378], ["C", 0.0, 0.8333, 0.2378], ["C", 0.0, 0.3333, 0.2378], ["H", 0.1667, 0.6667, 0.2615], ["H", 0.3333, 0.0, 0.2615], ["H", 0.1667, 0.1667, 0.2615], ["H", 0.3333, 0.5, 0.2615], ["H", 0.5, 0.8333, 0.2615], ["H", 0.5, 0.3333, 0.2615], ["H", 0.6667, 0.6667, 0.2615], ["H", 0.8333, 0.0, 0.2615], ["H", 0.6667, 0.1667, 0.2615], ["H", 0.8333, 0.5, 0.2615], ["H", 0.0, 0.8333, 0.2615], ["H", 0.0, 0.3333, 0.2615], ["O", 0.9268, 0.6863, 0.9029], ["O", 0.7803, 0.3704, 0.9035], ["O", 0.3374, 0.8385, 0.9161], ["O", 0.3588, 0.8602, 0.6945], ["Ta", 0.5045, 0.8497, 0.934], ["O", 0.9982, 0.4995, 0.9651], ["Mg", 0.1892, 0.5085, 0.6621], ["Ta", 0.0283, 0.3435, 0.7206], ["O", 0.3508, 0.6798, 0.6457], ["O", 0.1597, 0.9411, 0.698], ["O", 0.7791, 0.6917, 0.742], ["Mg", 0.4962, 0.3292, 0.6647], ["O", 0.2948, 0.6535, 0.8126], ["O", 0.9837, 0.9816, 0.645], ["O", 0.0474, 0.0342, 0.9074], ["Ta", 0.4861, 0.3691, 0.7609], ["Mg", 0.4583, 0.5944, 0.8129], ["O", 0.6296, 0.2077, 0.8507], ["O", 0.6426, 0.3574, 0.7462], ["Ta", 0.1769, 0.7193, 0.7858], ["O", 0.8502, 0.0616, 0.8623], ["Mg", 0.8508, 0.5427, 0.7358], ["O", 0.2713, 0.4916, 0.8598], ["O", 0.5883, 0.6507, 0.8567], ["O", 0.9402, 0.2294, 0.9155], ["O", 0.4596, 0.4808, 0.7314], ["Mg", 0.3283, 0.4986, 0.9453], ["O", 0.055, 0.5188, 0.9125], ["O", 0.4783, 0.991, 0.6456], ["O", 0.4773, 0.1758, 0.6952], ["Mg", 0.5067, 0.3295, 0.9413], ["O", 0.1635, 0.3383, 0.9647], ["O", 0.5678, 0.764, 0.7762], ["O", 0.6334, 0.8142, 0.9638], ["Ta", 0.1353, 0.4508, 0.8234], ["O", 0.8887, 0.8975, 0.6966], ["O", 0.9176, 0.8352, 0.8541], ["O", 0.7792, 0.5217, 0.8593], ["O", 0.9949, 0.2438, 0.8109], ["Mg", 0.5047, 0.8288, 0.6726], ["O", 0.0146, 0.5039, 0.645], ["O", 0.6874, 0.3406, 0.9615], ["O", 0.0037, 0.0081, 0.9637], ["O", 0.617, 0.5168, 0.9049], ["O", 0.3239, 0.7583, 0.7562], ["Mg", 0.8033, 0.1714, 0.8341], ["Mg", 0.9835, 0.8641, 0.7396], ["O", 0.4602, 0.3629, 0.8607], ["Mg", 0.6472, 0.1896, 0.7191], ["O", 0.0124, 0.0215, 0.7655], ["Mg", 0.8552, 0.5063, 0.6634], ["Ta", 0.4166, 0.4939, 0.8832], ["O", 0.8303, 0.1957, 0.9655], ["O", 0.0976, 0.7143, 0.8566], ["O", 0.8614, 0.3608, 0.7207], ["Ta", 0.5093, 0.9138, 0.7786], ["Ta", 0.879, 0.3459, 0.9366], ["O", 0.1627, 0.8551, 0.6456], ["Mg", 0.3379, 0.007, 0.9006], ["Mg", 0.1585, 0.1806, 0.9398], ["O", 0.0579, 0.7043, 0.75], ["Ta", 0.3434, 0.0061, 0.6748], ["O", 0.329, 0.1789, 0.962], ["Mg", 0.2044, 0.7214, 0.7193], ["Mg", 0.9761, 0.8414, 0.9375], ["O", 0.5043, 0.4944, 0.647], ["Ta", 0.9699, 0.5541, 0.878], ["Ta", 0.8706, 0.0369, 0.9006], ["O", 0.5866, 0.0532, 0.7516], ["O", 0.6623, 0.9824, 0.9126], ["O", 0.1305, 0.0802, 0.8227], ["O", 0.5031, 0.9795, 0.9641], ["O", 0.6199, 0.0103, 0.8127], ["O", 0.4635, 0.6552, 0.9153], ["O", 0.3394, 0.154, 0.6452], ["O", 0.8509, 0.1648, 0.6437], ["O", 0.1381, 0.8237, 0.9619], ["Ta", 0.1187, 0.1845, 0.7877], ["O", 0.574, 0.7635, 0.7091], ["O", 0.6958, 0.0483, 0.6943], ["Ta", 0.1081, 0.9078, 0.8389], ["O", 0.976, 0.4071, 0.8525], ["O", 0.8235, 0.6846, 0.9634], ["O", 0.1642, 0.5242, 0.7052], ["O", 0.0937, 0.309, 0.7554], ["Ta", 0.8331, 0.0331, 0.6738], ["Ta", 0.6079, 0.3309, 0.8767], ["O", 0.5, 0.4971, 0.9639], ["O", 0.9374, 0.6554, 0.6954], ["O", 0.557, 0.511, 0.7887], ["O", 0.7769, 0.8161, 0.9089], ["O", 0.6823, 0.8687, 0.647], ["O", 0.6769, 0.3502, 0.6468], ["O", 0.3093, 0.2098, 0.7718], ["O", 0.1721, 0.339, 0.6453], ["O", 0.4882, 0.2039, 0.9067], ["O", 0.2638, 0.3948, 0.8055], ["Mg", 0.655, 0.6614, 0.9404], ["O", 0.3261, 0.6699, 0.9637], ["Ta", 0.599, 0.6802, 0.7409], ["Ta", 0.7654, 0.6881, 0.8771], ["Ta", 0.9893, 0.8296, 0.6729], ["O", 0.3156, 0.3605, 0.9138], ["O", 0.2936, 0.996, 0.8585], ["O", 0.0438, 0.5206, 0.7952], ["O", 0.8558, 0.6783, 0.6441], ["Mg", 0.1652, 0.6807, 0.9407], ["Mg", 0.464, 0.0347, 0.8333], ["O", 0.9959, 0.1927, 0.696], ["O", 0.3487, 0.92, 0.799], ["O", 0.0742, 0.8101, 0.8033]]}, "structure_after_r2scan": {"lattice_angstrom": [[9.228, 5.328, 0.0], [-9.228, 5.328, 0.0], [0.0, 0.0, 45.011]], "sites_fractional": [["Si", 0.0057, 0.5002, 0.6084], ["Si", 0.1676, 0.8351, 0.6081], ["Si", 0.0003, 0.999, 0.6079], ["Si", 0.1706, 0.3335, 0.6098], ["Si", 0.3402, 0.6693, 0.6094], ["Si", 0.3339, 0.164, 0.6085], ["Si", 0.5006, 0.4998, 0.6113], ["Si", 0.6715, 0.839, 0.6096], ["Si", 0.4988, 0.9992, 0.6089], ["Si", 0.6691, 0.3352, 0.6098], ["Si", 0.8362, 0.6688, 0.6071], ["Si", 0.8394, 0.1691, 0.6076], ["C", 0.1711, 0.6695, 0.5955], ["C", 0.3342, 0.9993, 0.5943], ["C", 0.1681, 0.1653, 0.5955], ["C", 0.3367, 0.5015, 0.5951], ["C", 0.5044, 0.8362, 0.5953], ["C", 0.5013, 0.3328, 0.5956], ["C", 0.668, 0.6691, 0.5963], ["C", 0.836, 0.001, 0.5942], ["C", 0.6683, 0.1673, 0.5962], ["C", 0.8363, 0.5006, 0.5951], ["C", 0.0021, 0.8343, 0.5939], ["C", 0.0037, 0.3345, 0.5943], ["Si", 0.1676, 0.6671, 0.5532], ["Si", 0.3334, 0.9997, 0.5527], ["Si", 0.1669, 0.1666, 0.5532], ["Si", 0.334, 0.5002, 0.5535], ["Si", 0.5008, 0.8335, 0.5532], ["Si", 0.5, 0.3333, 0.5535], ["Si", 0.6661, 0.667, 0.5535], ["Si", 0.8336, 0.9998, 0.5526], ["Si", 0.6666, 0.1668, 0.5534], ["Si", 0.8336, 0.4995, 0.553], ["Si", 0.0005, 0.8337, 0.5524], ["Si", 0.0009, 0.3337, 0.5528], ["C", 0.1667, 0.5, 0.539], ["C", 0.3333, 0.8333, 0.539], ["C", 0.1667, 1.0, 0.539], ["C", 0.3333, 0.3333, 0.539], ["C", 0.5, 0.6667, 0.539], ["C", 0.5, 0.1667, 0.539], ["C", 0.6667, 0.5, 0.539], ["C", 0.8333, 0.8333, 0.539], ["C", 0.6667, 1.0, 0.539], ["C", 0.8333, 0.3333, 0.539], ["C", 0.0, 0.6667, 0.539], ["C", 0.0, 0.1667, 0.539], ["Si", 0.1667, 0.5, 0.497], ["Si", 0.3333, 0.8333, 0.497], ["Si", 0.1667, 1.0, 0.497], ["Si", 0.3333, 0.3333, 0.497], ["Si", 0.5, 0.6667, 0.497], ["Si", 0.5, 0.1667, 0.497], ["Si", 0.6667, 0.5, 0.497], ["Si", 0.8333, 0.8333, 0.497], ["Si", 0.6667, 1.0, 0.497], ["Si", 0.8333, 0.3333, 0.497], ["Si", 0.0, 0.6667, 0.497], ["Si", 0.0, 0.1667, 0.497], ["C", 0.1667, 0.6667, 0.4829], ["C", 0.3333, 0.0, 0.4829], ["C", 0.1667, 0.1667, 0.4829], ["C", 0.3333, 0.5, 0.4829], ["C", 0.5, 0.8333, 0.4829], ["C", 0.5, 0.3333, 0.4829], ["C", 0.6667, 0.6667, 0.4829], ["C", 0.8333, 0.0, 0.4829], ["C", 0.6667, 0.1667, 0.4829], ["C", 0.8333, 0.5, 0.4829], ["C", 0.0, 0.8333, 0.4829], ["C", 0.0, 0.3333, 0.4829], ["Si", 0.1667, 0.6667, 0.441], ["Si", 0.3333, 0.0, 0.441], ["Si", 0.1667, 0.1667, 0.441], ["Si", 0.3333, 0.5, 0.441], ["Si", 0.5, 0.8333, 0.441], ["Si", 0.5, 0.3333, 0.441], ["Si", 0.6667, 0.6667, 0.441], ["Si", 0.8333, 0.0, 0.441], ["Si", 0.6667, 0.1667, 0.441], ["Si", 0.8333, 0.5, 0.441], ["Si", 0.0, 0.8333, 0.441], ["Si", 0.0, 0.3333, 0.441], ["C", 1.0, 0.5, 0.4272], ["C", 0.1667, 0.8333, 0.4272], ["C", 0.0, 0.0, 0.4272], ["C", 0.1667, 0.3333, 0.4272], ["C", 0.3333, 0.6667, 0.4272], ["C", 0.3333, 0.1667, 0.4272], ["C", 0.5, 0.5, 0.4272], ["C", 0.6667, 0.8333, 0.4272], ["C", 0.5, 1.0, 0.4272], ["C", 0.6667, 0.3333, 0.4272], ["C", 0.8333, 0.6667, 0.4272], ["C", 0.8333, 0.1667, 0.4272], ["Si", 1.0, 0.5, 0.3851], ["Si", 0.1667, 0.8333, 0.3851], ["Si", 0.0, 0.0, 0.3851], ["Si", 0.1667, 0.3333, 0.3851], ["Si", 0.3333, 0.6667, 0.3851], ["Si", 0.3333, 0.1667, 0.3851], ["Si", 0.5, 0.5, 0.3851], ["Si", 0.6667, 0.8333, 0.3851], ["Si", 0.5, 1.0, 0.3851], ["Si", 0.6667, 0.3333, 0.3851], ["Si", 0.8333, 0.6667, 0.3851], ["Si", 0.8333, 0.1667, 0.3851], ["C", 0.1667, 0.6667, 0.3711], ["C", 0.3333, 0.0, 0.3711], ["C", 0.1667, 0.1667, 0.3711], ["C", 0.3333, 0.5, 0.3711], ["C", 0.5, 0.8333, 0.3711], ["C", 0.5, 0.3333, 0.3711], ["C", 0.6667, 0.6667, 0.3711], ["C", 0.8333, 0.0, 0.3711], ["C", 0.6667, 0.1667, 0.3711], ["C", 0.8333, 0.5, 0.3711], ["C", 0.0, 0.8333, 0.3711], ["C", 0.0, 0.3333, 0.3711], ["H", 0.1667, 0.6667, 0.3473], ["H", 0.3333, 0.0, 0.3473], ["H", 0.1667, 0.1667, 0.3473], ["H", 0.3333, 0.5, 0.3473], ["H", 0.5, 0.8333, 0.3473], ["H", 0.5, 0.3333, 0.3473], ["H", 0.6667, 0.6667, 0.3473], ["H", 0.8333, 0.0, 0.3473], ["H", 0.6667, 0.1667, 0.3473], ["H", 0.8333, 0.5, 0.3473], ["H", 0.0, 0.8333, 0.3473], ["H", 0.0, 0.3333, 0.3473], ["Si", 0.9971, 0.4985, 0.0021], ["Si", 0.1587, 0.8324, 0.998], ["Si", 0.9966, 0.9995, 0.9994], ["Si", 0.162, 0.3308, 0.0007], ["Si", 0.33, 0.6663, 0.0009], ["Si", 0.3293, 0.1651, 0.9984], ["Si", 0.4991, 0.4971, 0.0008], ["Si", 0.6589, 0.8285, 0.0003], ["Si", 0.4974, 0.9962, 1.0], ["Si", 0.6703, 0.3326, 0.9987], ["Si", 0.8301, 0.6684, 0.9993], ["Si", 0.8295, 0.1666, 0.0015], ["C", 0.1639, 0.6674, 0.0135], ["C", 0.3296, 0.9978, 0.0121], ["C", 0.1643, 0.1654, 0.0139], ["C", 0.3315, 0.4992, 0.0137], ["C", 0.4959, 0.8311, 0.0147], ["C", 0.5002, 0.3302, 0.0128], ["C", 0.6634, 0.6651, 0.0142], ["C", 0.8282, 0.9976, 0.013], ["C", 0.6623, 0.1645, 0.014], ["C", 0.8313, 0.5008, 0.0137], ["C", 0.9966, 0.8332, 0.0138], ["C", 0.9973, 0.3322, 0.015], ["Si", 0.1663, 0.6674, 0.0559], ["Si", 0.3322, 0.9995, 0.0551], ["Si", 0.1664, 0.1661, 0.0557], ["Si", 0.3332, 0.4999, 0.0559], ["Si", 0.4993, 0.8328, 0.0563], ["Si", 0.5003, 0.3323, 0.0554], ["Si", 0.6663, 0.6665, 0.056], ["Si", 0.8323, 0.9992, 0.0556], ["Si", 0.6654, 0.1663, 0.0559], ["Si", 0.8325, 0.5002, 0.0558], ["Si", 0.9997, 0.8334, 0.0556], ["Si", 0.9997, 0.3329, 0.0565], ["C", 0.1667, 0.5, 0.0698], ["C", 0.3333, 0.8333, 0.0698], ["C", 0.1667, 1.0, 0.0698], ["C", 0.3333, 0.3333, 0.0698], ["C", 0.5, 0.6667, 0.0698], ["C", 0.5, 0.1667, 0.0698], ["C", 0.6667, 0.5, 0.0698], ["C", 0.8333, 0.8333, 0.0698], ["C", 0.6667, 1.0, 0.0698], ["C", 0.8333, 0.3333, 0.0698], ["C", 0.0, 0.6667, 0.0698], ["C", 0.0, 0.1667, 0.0698], ["Si", 0.1667, 0.5, 0.1119], ["Si", 0.3333, 0.8333, 0.1119], ["Si", 0.1667, 1.0, 0.1119], ["Si", 0.3333, 0.3333, 0.1119], ["Si", 0.5, 0.6667, 0.1119], ["Si", 0.5, 0.1667, 0.1119], ["Si", 0.6667, 0.5, 0.1119], ["Si", 0.8333, 0.8333, 0.1119], ["Si", 0.6667, 1.0, 0.1119], ["Si", 0.8333, 0.3333, 0.1119], ["Si", 0.0, 0.6667, 0.1119], ["Si", 0.0, 0.1667, 0.1119], ["C", 0.1667, 0.6667, 0.1259], ["C", 0.3333, 0.0, 0.1259], ["C", 0.1667, 0.1667, 0.1259], ["C", 0.3333, 0.5, 0.1259], ["C", 0.5, 0.8333, 0.1259], ["C", 0.5, 0.3333, 0.1259], ["C", 0.6667, 0.6667, 0.1259], ["C", 0.8333, 0.0, 0.1259], ["C", 0.6667, 0.1667, 0.1259], ["C", 0.8333, 0.5, 0.1259], ["C", 0.0, 0.8333, 0.1259], ["C", 0.0, 0.3333, 0.1259], ["Si", 0.1667, 0.6667, 0.1678], ["Si", 0.3333, 0.0, 0.1678], ["Si", 0.1667, 0.1667, 0.1678], ["Si", 0.3333, 0.5, 0.1678], ["Si", 0.5, 0.8333, 0.1678], ["Si", 0.5, 0.3333, 0.1678], ["Si", 0.6667, 0.6667, 0.1678], ["Si", 0.8333, 0.0, 0.1678], ["Si", 0.6667, 0.1667, 0.1678], ["Si", 0.8333, 0.5, 0.1678], ["Si", 0.0, 0.8333, 0.1678], ["Si", 0.0, 0.3333, 0.1678], ["C", 1.0, 0.5, 0.1817], ["C", 0.1667, 0.8333, 0.1817], ["C", 0.0, 0.0, 0.1817], ["C", 0.1667, 0.3333, 0.1817], ["C", 0.3333, 0.6667, 0.1817], ["C", 0.3333, 0.1667, 0.1817], ["C", 0.5, 0.5, 0.1817], ["C", 0.6667, 0.8333, 0.1817], ["C", 0.5, 1.0, 0.1817], ["C", 0.6667, 0.3333, 0.1817], ["C", 0.8333, 0.6667, 0.1817], ["C", 0.8333, 0.1667, 0.1817], ["Si", 1.0, 0.5, 0.2238], ["Si", 0.1667, 0.8333, 0.2238], ["Si", 0.0, 0.0, 0.2238], ["Si", 0.1667, 0.3333, 0.2238], ["Si", 0.3333, 0.6667, 0.2238], ["Si", 0.3333, 0.1667, 0.2238], ["Si", 0.5, 0.5, 0.2238], ["Si", 0.6667, 0.8333, 0.2238], ["Si", 0.5, 1.0, 0.2238], ["Si", 0.6667, 0.3333, 0.2238], ["Si", 0.8333, 0.6667, 0.2238], ["Si", 0.8333, 0.1667, 0.2238], ["C", 0.1667, 0.6667, 0.2378], ["C", 0.3333, 0.0, 0.2378], ["C", 0.1667, 0.1667, 0.2378], ["C", 0.3333, 0.5, 0.2378], ["C", 0.5, 0.8333, 0.2378], ["C", 0.5, 0.3333, 0.2378], ["C", 0.6667, 0.6667, 0.2378], ["C", 0.8333, 0.0, 0.2378], ["C", 0.6667, 0.1667, 0.2378], ["C", 0.8333, 0.5, 0.2378], ["C", 0.0, 0.8333, 0.2378], ["C", 0.0, 0.3333, 0.2378], ["H", 0.1667, 0.6667, 0.2615], ["H", 0.3333, 0.0, 0.2615], ["H", 0.1667, 0.1667, 0.2615], ["H", 0.3333, 0.5, 0.2615], ["H", 0.5, 0.8333, 0.2615], ["H", 0.5, 0.3333, 0.2615], ["H", 0.6667, 0.6667, 0.2615], ["H", 0.8333, 0.0, 0.2615], ["H", 0.6667, 0.1667, 0.2615], ["H", 0.8333, 0.5, 0.2615], ["H", 0.0, 0.8333, 0.2615], ["H", 0.0, 0.3333, 0.2615], ["O", 0.9293, 0.676, 0.9026], ["O", 0.7803, 0.3596, 0.9035], ["O", 0.3374, 0.8322, 0.9158], ["O", 0.3593, 0.8551, 0.6946], ["Ta", 0.5036, 0.8449, 0.9345], ["O", 0.9974, 0.4948, 0.965], ["Mg", 0.1868, 0.5032, 0.6621], ["Ta", 0.0334, 0.3352, 0.7215], ["O", 0.3487, 0.6749, 0.6456], ["O", 0.1586, 0.9377, 0.6981], ["O", 0.7825, 0.684, 0.7422], ["Mg", 0.495, 0.3255, 0.6646], ["O", 0.2996, 0.6426, 0.8128], ["O", 0.9823, 0.9778, 0.6449], ["O", 0.0519, 0.0275, 0.9074], ["Ta", 0.4911, 0.3601, 0.7623], ["Mg", 0.4646, 0.5825, 0.8142], ["O", 0.6258, 0.1958, 0.8512], ["O", 0.6447, 0.3487, 0.7462], ["Ta", 0.1798, 0.7082, 0.7866], ["O", 0.8532, 0.0515, 0.863], ["Mg", 0.8552, 0.5344, 0.736], ["O", 0.2749, 0.4833, 0.86], ["O", 0.5913, 0.6425, 0.8571], ["O", 0.9401, 0.2221, 0.9157], ["O", 0.4633, 0.4727, 0.7331], ["Mg", 0.3282, 0.4937, 0.9457], ["O", 0.056, 0.5088, 0.9124], ["O", 0.476, 0.9861, 0.6455], ["O", 0.4777, 0.1698, 0.6953], ["Mg", 0.5066, 0.3247, 0.9418], ["O", 0.1619, 0.3344, 0.9645], ["O", 0.5706, 0.7541, 0.7765], ["O", 0.6316, 0.8085, 0.9638], ["Ta", 0.1402, 0.4391, 0.8238], ["O", 0.8848, 0.891, 0.6962], ["O", 0.9184, 0.8219, 0.8537], ["O", 0.7778, 0.5097, 0.8597], ["O", 0.0008, 0.2315, 0.8114], ["Mg", 0.5043, 0.8224, 0.6724], ["O", 0.0136, 0.5017, 0.6449], ["O", 0.688, 0.336, 0.9615], ["O", 0.0007, 0.0033, 0.9634], ["O", 0.618, 0.5089, 0.9055], ["O", 0.3289, 0.7532, 0.7572], ["Mg", 0.8099, 0.1637, 0.8347], ["Mg", 0.9898, 0.8529, 0.7397], ["O", 0.4605, 0.3548, 0.8611], ["Mg", 0.6481, 0.1792, 0.7199], ["O", 0.0163, 0.0095, 0.7658], ["Mg", 0.8536, 0.5041, 0.6627], ["Ta", 0.4194, 0.4873, 0.8841], ["O", 0.8293, 0.1885, 0.9655], ["O", 0.097, 0.6971, 0.8558], ["O", 0.8661, 0.35, 0.7231], ["Ta", 0.5138, 0.9048, 0.7803], ["Ta", 0.8777, 0.3388, 0.9376], ["O", 0.1618, 0.853, 0.6455], ["Mg", 0.3256, 0.0011, 0.9037], ["Mg", 0.1581, 0.1752, 0.9404], ["O", 0.0635, 0.6942, 0.75], ["Ta", 0.3428, 0.0011, 0.6749], ["O", 0.3281, 0.1737, 0.962], ["Mg", 0.2142, 0.7122, 0.7201], ["Mg", 0.975, 0.834, 0.9383], ["O", 0.504, 0.4916, 0.6468], ["Ta", 0.9687, 0.5399, 0.878], ["Ta", 0.8736, 0.0303, 0.9014], ["O", 0.5909, 0.044, 0.7531], ["O", 0.6628, 0.9719, 0.9123], ["O", 0.136, 0.067, 0.8229], ["O", 0.5036, 0.9773, 0.9637], ["O", 0.6237, 0.9979, 0.8147], ["O", 0.4652, 0.6489, 0.9154], ["O", 0.339, 0.1497, 0.6453], ["O", 0.85, 0.1613, 0.6438], ["O", 0.1388, 0.82, 0.9616], ["Ta", 0.1237, 0.1716, 0.788], ["O", 0.5722, 0.7517, 0.7092], ["O", 0.6935, 0.039, 0.6944], ["Ta", 0.1102, 0.8943, 0.8395], ["O", 0.9743, 0.3932, 0.8521], ["O", 0.8222, 0.6786, 0.9634], ["O", 0.1677, 0.5156, 0.7056], ["O", 0.1016, 0.2955, 0.7555], ["Ta", 0.8327, 0.0284, 0.6735], ["Ta", 0.6057, 0.3193, 0.8772], ["O", 0.499, 0.4923, 0.964], ["O", 0.9331, 0.6496, 0.6954], ["O", 0.5652, 0.5009, 0.7902], ["O", 0.7821, 0.8083, 0.9095], ["O", 0.6815, 0.8647, 0.6468], ["O", 0.6754, 0.3479, 0.6465], ["O", 0.3128, 0.1988, 0.7721], ["O", 0.1717, 0.3352, 0.645], ["O", 0.4869, 0.1959, 0.9075], ["O", 0.2693, 0.385, 0.8057], ["Mg", 0.6543, 0.6563, 0.9409], ["O", 0.3265, 0.6663, 0.9635], ["Ta", 0.6024, 0.6722, 0.741], ["Ta", 0.7682, 0.679, 0.8778], ["Ta", 0.988, 0.8253, 0.6726], ["O", 0.3162, 0.3531, 0.9142], ["O", 0.2911, 0.9794, 0.8607], ["O", 0.0501, 0.5077, 0.7947], ["O", 0.8556, 0.6762, 0.6438], ["Mg", 0.1639, 0.6742, 0.9407], ["Mg", 0.4641, 0.0108, 0.837], ["O", 0.996, 0.1875, 0.6958], ["O", 0.3524, 0.9074, 0.8012], ["O", 0.0767, 0.7991, 0.8033]]}, "definitions": "The barrier for holes is the channel's valence edge less the insulator's, and that for electrons is the insulator's conduction edge less the channel's. By our own rule, the glass's valence edge passes over one filled level for every 20 anions, which in oxides usually puts it 0.2 to 0.7 eV under the highest, and with nitrogen can put it further. Its conduction edge passes over up to as many empty levels that are spread over fewer than ten atoms.", "run_times": ["r²SCAN and HSE06 on the channel's crystal (8 atoms): 8 s on 16 vCPUs (Intel Xeon).", "melt, quench and vibrations of the glass with PET-MAD, 6 runs (110 atoms): 1,496 to 3,610 s each on 4 vCPUs (AMD EPYC).", "r²SCAN relaxation of the glass in the DFT code, 6 runs (110 atoms): 138 to 618 s each on 16 vCPUs (AMD EPYC, Intel Xeon).", "levels of the glass in the DFT code, once with HSE06 and twice with dielectric-dependent PBE0, 6 runs (110 atoms): 251 to 332 s each on 16 vCPUs (AMD EPYC).", "melt and quench of the insulator on the channel with PET-MAD, 10 runs (279 atoms): 734 to 1,786 s each on 16 vCPUs (AMD EPYC, Intel Xeon).", "r²SCAN relaxation of the stack in the DFT code, 10 runs (375 atoms): 192 to 468 s each on 16 vCPUs (AMD EPYC, Intel Xeon)."]}